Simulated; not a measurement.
{"formula": "SnS0.25Te0.75", "space_group": "Pnma", "property": "random alloy", "of": {"alloy": "SnS1-xTex", "x": 0.75}, "method": {"name": "r²SCAN+rVV10 on a special quasirandom cell of 80 atoms, at 0 K and without the entropy of mixing; the gap is HSE06's without spin–orbit coupling, self-consistent on one k-point, plus what a dense mesh adds in the end members, and with degenerate band edges averaged", "program": "The DFT code, and icet 4.0 for the arrangement", "known_error": "In our tests on 27 semiconductors to which it gave under 1 eV, HSE06 missed the measured gap by 0.2 eV on average; in 15 alloys, mostly of tetrahedral semiconductors, its bowing was 0.2 eV off on average."}, "notes": ["A point with no name holds a band edge of an end member, and in the alloy may lie on a valley's slope.", "The distances are means over each shared site's 3 nearest atoms.", "The formation energy is relative to grey Sn, trigonal Te and orthorhombic S₈.", "Coordinates of k are in the reciprocal axes of the conventional cell."], "structure": {"cell": {"a": 12.038, "b": 4.308, "c": 4.726}, "sites": [["Sn", "4c", 0.1204, 0.25, 0.1], [{"S": 0.25, "Te": 0.75}, "4c", 0.3555, 0.25, 0.0048]], "relaxed_in": "r²SCAN+rVV10", "starting_structure": "one between the relaxed SnS and SnTe, both begun in the structure of SnS, which is a measured one from the Crystallography Open Database"}, "values": {"band_gap_eV": 0.76, "band_gap_with_spin_orbit_eV": 0.69, "gap_type": "indirect", "valence_top_at": "near k = (0, 0, 0.37)", "conduction_bottom_at": "Γ", "least_direct_gap_eV": 1.18, "gaps_to_the_conduction_edge_at_other_points_eV": {"near k = (0, 0.3, 0.24)": 1.03, "near k = (0, 0.32, 0)": 1.05, "near k = (0, 0.49, 0.12)": 1.12}, "bowing_at_this_x_eV": -0.01, "end_members_gaps_in_this_structure_eV": {"SnS": 1.18, "SnTe": 0.47}, "mixing_energy_meV_per_atom": 20.0, "interaction_parameter_eV_per_shared_site": 0.214, "formation_energy_eV_per_atom": -0.313, "density_g_per_cm3": 6.03, "volume_Å3_per_atom": 30.63, "volume_above_vegards_law_percent": 1.5, "mean_nearest_neighbour_distances_Å": {"Sn–S": 2.65, "Sn–Te": 2.97}}, "ground_state": {"method": "r²SCAN+rVV10", "program": "dft", "energy_above_hull_meV_per_atom": 30}, "notes_on_the_results": {"notes": ["The gap with spin–orbit coupling is HSE06's, less the 0.07 eV that the coupling takes from r²SCAN+rVV10's gap in this cell.", "The bowing is of the gap from near k = (0, 0, 0.37) to Γ, which is 1.61 eV in SnS and 0.48 in SnTe.", "Among measured and predicted phases the hull is of SnTe (Fm-3m) and SnS (Pnma), and lies 10 meV per atom below the end members in this structure, from which the mixing energy is taken.", "The structure is the supercell's average, in SnS's symmetry, and the atoms lie up to 0.27 Å from its sites. A learned potential took the relaxation's first steps, and DFT finished it.", "Another structure of this formula, one from Alexandria in space group R-3m, lies 8 meV per atom above the crystal."]}, "run_times": {"this_property": ["r²SCAN+rVV10 single point, 7 runs (8 atoms): from 5 s (32 k-points) to 12 s (80 k-points) on 4 vCPUs, summing to 60 s.", "r²SCAN+rVV10 relaxation, 2 runs (8 atoms, 9 steps): 12 s (50 k-points) and 20 s (210 k-points) on 4 vCPUs.", "r²SCAN+rVV10 relaxation, 3 runs: from 13 s (8 atoms, 168 k-points, 8 steps) to 3.4 min (80 atoms, 2×2×2 k-mesh, 7 steps) on 16 vCPUs (AMD EPYC), summing to 3.8 min.", "r²SCAN+rVV10 single point with band energies, 9 runs (8 atoms): from 5 s (50 k-points, bands at 25 k-points) to 15 s (100 k-points, bands at 26 k-points) on 4 vCPUs, summing to 72 s.", "r²SCAN+rVV10 single point with band energies, 2 runs: 12 s (8 atoms, 100 k-points, bands at 121 k-points) and 2.7 min (80 atoms, 1 k-point, bands at 9 k-points) on 16 vCPUs.", "r²SCAN+rVV10+SOC single point with band energies, 3 runs (8 atoms): from 10 s (10 k-points, bands at 9 k-points) to 31 s (32 k-points, bands at 15 k-points) on 4 vCPUs, summing to 60 s.", "r²SCAN+rVV10+SOC single point with band energies (80 atoms, 1 k-point, bands at 2 k-points): 3.0 min on 16 vCPUs (Intel Xeon).", "The learned potential PET-MAD, first guess at the structure, which DFT may not use (8 atoms): 11 s on 4 vCPUs (AMD EPYC).", "The learned potential PET-MAD, relaxations of the shaken end members, with the choice of their supercell (80 atoms): 49 s on 4 vCPUs (AMD EPYC).", "HSE06 single point with band energies, 4 runs (8 atoms, bands at 9 k-points): from 16 s to 2.0 min (both of those: 72 k-points) on 16 vCPUs (Intel Xeon), summing to 5.3 min.", "icet and the learned potential PET-MAD, search for a special quasirandom structure, and its relaxation to start DFT from (80 atoms): 72 s on 4 vCPUs (AMD EPYC).", "HSE06 single point with unfolded bands, 2 runs (80 atoms, 1 k-point): 39 min (bands at 2 k-points) and 64 min (bands at 5 k-points) on 60 vCPUs (Intel Xeon).", "Together these used 107 vCPU-hours.", "Of these, the runs added for a random alloy's supercell (methods run: r²SCAN+rVV10, a learned potential, HSE06, r²SCAN+rVV10+SOC) used 107 vCPU-hours.", "A calculation may also rest on runs that weren't added for it.", "Its runs, timed or not, include those on its pure end members."]}}